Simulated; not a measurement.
{"formula": "C18H11ClN3O4Re", "space_group": "P-1", "property": "relaxed structure and formation energy", "method": {"name": "r²SCAN+rVV10", "program": "dft", "known_error": "On molecular and organic crystals with hydrogen in our tests, none with a Hubbard U, it put 14 formation energies 0.1 eV per atom below their measured enthalpies, and made volumes 5% too small, on average. Its competing phases and elements may have used any of our builds. Put on one zero, their energies agreed within 0.13 meV per atom in nine of ten, but about one magnetic run in fifty ended in another state."}, "notes": ["The values with spin–orbit coupling rest on a further run, with no atom moved. All the others leave it out.", "The hull is built from a list of measured and predicted phases of these elements, in the same method. Most of those were relaxed by a learned potential and then loosely by DFT, which in a few left the potential's cell as it was.", "In our tests the cohesive energies of 22 transition metals missed by 0.4 eV per atom on average, and a compound carries its elements' errors in proportion.", "The formation energy leaves out zero-point energy, which matters with so much hydrogen.", "The cohesive energy is relative to free atoms, and not to free molecules.", "An organic compound can lie far above the hull and still keep, since its bonds change only over high barriers.", "The groups are judged by their atoms' distances, and leave out bonds to metals.", "A label such as C1 counts that element's sites, in the structure's order.", "The formation energy is relative to hcp Re, graphite, O₂ molecules, N₂ molecules, H₂ molecules and Cl₂ molecules.", "Our list of phases has no other structure of this formula, so none was compared.", "In a crystal of molecules, the gap in r²SCAN+rVV10 was typically 35 to 45% narrower than by G₀W₀ in our tests.", "With spin–orbit coupling a gap in r²SCAN+rVV10 is usually too narrow, so it needn't be nearer the real one than the gap without."], "caution": "Some of these results are doubtful; see the notes after them.", "values": {"formation_energy_eV_per_atom": -0.235, "energy_above_hull_meV_per_atom": 231, "cohesive_energy_eV_per_atom": 5.49, "band_gap_eV": 2.32, "gap_is_direct": false, "least_direct_gap_eV": 2.33, "density_g_per_cm3": 2.17, "volume_Å3_per_atom": 11.17, "magnetic_order": "none", "formation_energy_with_spin_orbit_eV_per_atom": -0.233, "band_gap_with_spin_orbit_eV": 2.19, "least_direct_gap_with_spin_orbit_eV": 2.19, "covalent_groups_of_non_metals_per_formula_unit": {"CO": 3, "C15H11N3O": 1}, "dimensions_of_bonding": 0, "is_polar": false, "nearest_neighbours_Å": {"O–H": 0.99, "C–H": 1.08, "C–O": 1.15, "C–N": 1.34, "Re–C": 1.89, "H–Cl": 2.03}, "neighbours": {"Re": "3 C (1 at 1.89, 1 at 1.90 and 1 at 1.93 Å), 2 N at 2.17 and 2.22 Å and 1 Cl at 2.53 Å [ReC₃N₂Cl octahedron, uneven bonds, angles 75 to 101°]", "C1, C2 and C18": "1 O at 1.15 to 1.16 Å and 1 Re at 1.89 to 1.93 Å (O–C–Re 176 to 178°)", "C3 and C7": "1 H at 1.08 to 1.09 Å, 1 N at 1.34 Å and 1 C at 1.38 to 1.39 Å (N–C–C 123°)", "C4, C6, C8, C11, C12, C15, C16 and C17": "1 H at 1.08 Å and 2 C at 1.38 to 1.40 Å (C–C–C 118 to 120°)", "C5": "1 O at 1.33 Å and 2 C at 1.39 and 1.40 Å", "C9, C10, C13 and C14": "1 N at 1.34 to 1.36 Å and 2 C at 1.38 to 1.48 Å", "O1, O2 and O4": "1 C at 1.15 to 1.16 Å", "O3": "1 H at 0.99 Å and 1 C at 1.33 Å", "N1": "2 C at 1.34 Å (117° apart)", "N2 and N3": "2 C at 1.34 to 1.36 Å (118 to 119° apart) and 1 Re at 2.17 to 2.22 Å", "H1, H3, H4, H5, H6, H7, H8, H9, H10 and H11": "1 C at 1.08 to 1.09 Å", "H2": "1 O at 0.99 Å, facing 1 Cl at 2.03 Å (O–H···Cl 177°)", "Cl": "1 H at 2.03 Å (bonded to another atom) and 1 Re at 2.53 Å"}, "lowest_mixture_of_other_formulas": [{"formula": "C", "share_of_atoms": 0.444}, {"formula": "NH4CH2O2N", "space_group": "Ibam", "share_of_atoms": 0.217, "formation_energy_eV_per_atom": -0.731, "structure_is_from": "the Materials Project"}, {"formula": "NH4Cl", "space_group": "P-43m", "share_of_atoms": 0.158, "formation_energy_eV_per_atom": -0.706, "structure_is_from": "the Materials Project"}, {"formula": "(NH4)2CO3·H2O", "space_group": "Pnma", "share_of_atoms": 0.112, "formation_energy_eV_per_atom": -0.855, "structure_is_from": "OQMD"}, {"formula": "ReO2", "space_group": "Pbcn", "share_of_atoms": 0.059, "formation_energy_eV_per_atom": -1.69, "structure_is_from": "the Materials Project"}, {"formula": "Re2C", "space_group": "P6_3/mmc", "share_of_atoms": 0.01, "formation_energy_eV_per_atom": -0.104, "structure_is_from": "the Materials Project"}], "energy_above_that_mixture_meV_per_atom": 231}, "structure": {"cell": {"a": 6.386, "b": 10.419, "c": 13.247, "alpha": 100.99, "beta": 92.71, "gamma": 100.1}, "sites": [["Re", "2i", 0.2154, 0.3766, 0.2418], ["C", "2i", 0.1446, 0.5485, 0.2633], ["C", "2i", 0.1457, 0.3682, 0.3806], ["C", "2i", 0.2442, 0.4592, 0.0275], ["C", "2i", 0.2471, 0.4416, 0.9216], ["C", "2i", 0.2492, 0.9063, 0.0967], ["C", "2i", 0.2562, 0.0034, 0.0368], ["C", "2i", 0.2637, 0.0918, 0.5203], ["C", "2i", 0.2644, 0.3175, 0.8654], ["C", "2i", 0.2688, 0.2387, 0.0242], ["C", "2i", 0.2728, 0.1351, 0.0848], ["C", "2i", 0.2761, 0.2154, 0.9174], ["C", "2i", 0.271, 0.9476, 0.2036], ["C", "2i", 0.2967, 0.0822, 0.2466], ["C", "2i", 0.3468, 0.1234, 0.3599], ["C", "2i", 0.4166, 0.7566, 0.4948], ["C", "2i", 0.4449, 0.1821, 0.5668], ["C", "2i", 0.467, 0.7856, 0.6006], ["C", "2i", 0.4986, 0.4611, 0.2908], ["O", "2i", 0.0961, 0.3639, 0.4625], ["O", "2i", 0.1128, 0.6564, 0.275], ["O", "2i", 0.2264, 0.7771, 0.055], ["O", "2i", 0.3306, 0.4841, 0.6773], ["N", "2i", 0.2156, 0.0609, 0.4182], ["N", "2i", 0.2548, 0.3603, 0.0785], ["N", "2i", 0.2882, 0.1755, 0.189], ["H", "2i", 0.1516, 0.0418, 0.566], ["H", "2i", 0.2059, 0.7636, 0.9786], ["H", "2i", 0.2332, 0.5547, 0.0741], ["H", "2i", 0.2364, 0.5244, 0.884], ["H", "2i", 0.2412, 0.9734, 0.9537], ["H", "2i", 0.2654, 0.3009, 0.7823], ["H", "2i", 0.2689, 0.8765, 0.2534], ["H", "2i", 0.2895, 0.118, 0.875], ["H", "2i", 0.2704, 0.6889, 0.4621], ["H", "2i", 0.3622, 0.7422, 0.6521], ["H", "2i", 0.4778, 0.2027, 0.6499], ["Cl", "2i", 0.159, 0.7458, 0.8236]], "relaxed_in": "r²SCAN+rVV10", "before_relaxation": {"source": "a measured one from the Crystallography Open Database", "space_group": "P-1", "cell": {"a": 6.523, "b": 10.489, "c": 13.343, "alpha": 100.69, "beta": 92.61, "gamma": 100.25}, "sites": [["Re", "2i", 0.2113, 0.3723, 0.2411], ["C", "2i", 0.1415, 0.5436, 0.265], ["C", "2i", 0.1472, 0.3653, 0.3799], ["C", "2i", 0.2434, 0.4593, 0.0288], ["C", "2i", 0.2469, 0.4422, 0.9244], ["C", "2i", 0.252, 0.907, 0.096], ["C", "2i", 0.2534, 0.003, 0.0372], ["C", "2i", 0.257, 0.0943, 0.5183], ["C", "2i", 0.2584, 0.3178, 0.8686], ["C", "2i", 0.2634, 0.2384, 0.0247], ["C", "2i", 0.2679, 0.1333, 0.0845], ["C", "2i", 0.2713, 0.2174, 0.9188], ["C", "2i", 0.2765, 0.9472, 0.2025], ["C", "2i", 0.2956, 0.0822, 0.2455], ["C", "2i", 0.3459, 0.1211, 0.3584], ["C", "2i", 0.4193, 0.7645, 0.4981], ["C", "2i", 0.4404, 0.1798, 0.5636], ["C", "2i", 0.4679, 0.7935, 0.6028], ["C", "2i", 0.4906, 0.4572, 0.2907], ["O", "2i", 0.1005, 0.3654, 0.4629], ["O", "2i", 0.1104, 0.6504, 0.2786], ["O", "2i", 0.2345, 0.7776, 0.055], ["O", "2i", 0.3436, 0.4885, 0.6782], ["N", "2i", 0.2103, 0.0638, 0.4167], ["N", "2i", 0.2514, 0.3589, 0.0806], ["N", "2i", 0.2841, 0.1734, 0.1883], ["H", "2i", 0.1636, 0.057, 0.5602], ["H", "2i", 0.192, 0.771, 0.994], ["H", "2i", 0.2354, 0.5424, 0.0658], ["H", "2i", 0.2416, 0.5125, 0.8914], ["H", "2i", 0.2445, 0.9797, 0.9662], ["H", "2i", 0.2572, 0.3035, 0.7977], ["H", "2i", 0.2801, 0.8856, 0.2442], ["H", "2i", 0.2852, 0.1351, 0.8825], ["H", "2i", 0.2948, 0.7088, 0.4697], ["H", "2i", 0.3779, 0.7566, 0.6463], ["H", "2i", 0.4677, 0.1991, 0.6343], ["Cl", "2i", 0.1543, 0.7465, 0.8239]]}}, "measured": ["Measured at an unlisted temperature: a = 6.523 Å, b = 10.489 Å, c = 13.343 Å, α = 100.69°, β = 92.61° and γ = 100.25° (Dalton transactions, 2010; COD 7025843). The relaxed volume is 3.5% smaller. In the measured cell, the relaxed fractional coordinates put every atom but H within 0.09 Å of its measured place, and every H within 0.25 Å. A measured place of H is often rough, above all where it was found with X-rays, which hardly see H and put it too near the atom that it is bonded to."], "notes_on_the_results": {"notes": ["DFT reaches this structure both by itself and after a learned potential has taken the relaxation's first steps. No distortion of lower symmetry was looked for, except any that an order of spins or orbitals brings, so the crystal may be unstable against one.", "The strongest bonds, judged by their lengths, form separate ReC₁₈O₄N₃H₁₁Cl groups, and the shortest contact between those is H–Cl at 2.03 Å. Between atoms other than H it is O–Cl at 3.02 Å.", "No moments survive from a start with parallel spins.", "The band gap is indirect, from the zone-boundary point k = (0, 0.5, −0.5) to Γ. The least direct gap lies at Γ. Here k is in the reciprocal axes of the conventional cell.", "Its band edges weren't searched for again with spin–orbit coupling, so its gap with that may be too wide."]}, "run_times": {"relaxation_and_ground_state": ["The learned potential PET-MAD, first guess at the structure, which DFT may not use (76 atoms): 73 s on 4 vCPUs (AMD EPYC).", "r²SCAN+rVV10 single point, 3 runs (76 atoms, 12 k-points): from 11 s (spin-polarised) to 25 s on 16 vCPUs, summing to 47 s.", "r²SCAN+rVV10 relaxation, 3 runs (76 atoms): from 25 s (12 k-points, 14 steps) to 56 s (56 k-points, 2 steps) on 16 vCPUs, summing to 1.8 min.", "r²SCAN+rVV10 single point with band energies, 2 runs (76 atoms, 12 k-points): 13 s (bands at 37 k-points) and 82 s (bands at 66 k-points) on 16 vCPUs.", "r²SCAN+rVV10+SOC single point with band energies (76 atoms, 12 k-points, bands at 13 k-points): 22 s on 16 vCPUs (AMD EPYC).", "Together these used 77 vCPU-minutes."]}}